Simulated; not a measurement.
{"title": "The residual resistivity of Ni2Si (δ phase) with Si on sites of Ni, 12.0 for each 100 of all its sites, which is 18% of its Ni sites", "composition, at.%": {"Si": 45.3, "Ni": 54.7}, "the perfect crystal": "Ni2Si (δ phase), Pnma (62)", "series": ["The residual resistivity of Ni2Si (δ phase) with Si on sites of Ni", "The residual resistivity of Ni2Si (δ phase) with defects, about 12 for each 100 of all the crystal's sites", "The residual resistivity of silicides with Si on sites of the other element, about 12 for each 100 of all the crystal's sites"], "method": "The Kubo–Greenwood formula, summed by our own script on the levels and velocities of plane-wave PAW DFT in VASP 6.6.1, in r²SCAN, PBEsol and LDA, all on structures that PBEsol relaxed at 400 eV on 2×2×2 k-points. Each method has one self-consistent run on each cell, on 8 other inequivalent k-points, at 400 eV, with a Gaussian smearing of 0.1 eV and the PBE PAW datasets Si and Ni. These cells have no spin, since PBEsol, begun with parallel moments, had kept none over 0.15 μB by the end of its relaxation, though its iterations can lose weak ones. A periodic cell conducts perfectly by itself, so each one's conductivity, as a mean over directions, was summed with an added scattering rate η of 0.1 to 0.5 eV (a Lorentzian's half width), and fitted to 1/(ρ + aη) + cη. The result is the cells' mean ρ, and the extrapolation is our own. The atoms are at rest, so it leaves out phonons, as well as grain boundaries, surfaces, spin–orbit coupling and localisation beyond the cell.", "structures found by": "Three supercells of different shapes each had 64 Si and 128 Ni sites. In each, 23 random Ni atoms were replaced by Si. Each cell was shaken and relaxed on the learned potential PET-MAD, and PBEsol then relaxed its atoms and its cell. The disorder is frozen in, and wasn't annealed. We didn't calculate whether the crystal would hold so much, or would hold it in this form, so a real film may instead have other defects, clusters or a second phase.", "our tests": "We compared about 680 of our results with about 3 defects for each 100 sites, in PBEsol, with the dilute limit by another method and program, which they needn't match exactly. In hosts with ample carriers, about 530 defects with no spin gave a median of 0.99 times that limit, with four fifths between 0.78 and 1.22 times, and all between 0.3 and 2.5. Another 70 weak scatterers, whose limit is under 5 µΩ·cm, gave 0.8 to 2.3 times, and 34 that were run with spin 0.2 to 1.9. In semimetals and other hosts with few carriers, 46 gave 0.1 to 3.3 times. That leaves out the cases that we call unresolved and ten whose guests lay in another place, and no larger amount was compared. The functionals share these errors, so their spread is no bound on them.", "lab check": "This method narrowly passed its lab check on crystals. r²SCAN (or PBEsol, for three with moments) was off by a factor of 1.32 on average, where our limit for passing is 1.35, against the measured residual resistivities of 21 crystals with 2 to 26% of vacancies or solutes. It gave 0.6 to 1.3 times the measured value, but 3.5 times for one nitride whose perfect crystal is unstable. It put in the right order all ten pairs that differ only in amount, and whose measured values differ by over 20%. None had interstitials or exchanged atoms, and none was of NiAl, TiN, Ru, Mo, Rh or Ir.", "doubts": ["Some of these results are doubtful; see the notes after them."], "results": {"r²SCAN": {"the residual resistivity, in µΩ·cm": 90.2, "the same from each cell alone, µΩ·cm": [95.7, 82.0, 92.8], "the same from η of 0.2 to 0.6 eV, µΩ·cm": 92.1, "the same for the perfect crystal, which should give zero, µΩ·cm": 4.4, "states at the Fermi level, per eV and atom": 0.39, "the perfect crystal's states there": 0.46}, "PBEsol": {"the residual resistivity, in µΩ·cm": 88.3, "the same from each cell alone, µΩ·cm": [93.9, 80.5, 90.4], "the same from η of 0.2 to 0.6 eV, µΩ·cm": 90.2, "the same for the perfect crystal, which should give zero, µΩ·cm": 4.8, "states at the Fermi level, per eV and atom": 0.42, "the perfect crystal's states there": 0.49}, "LDA": {"the residual resistivity, in µΩ·cm": 87.0, "the same from each cell alone, µΩ·cm": [92.7, 79.3, 88.8], "the same from η of 0.2 to 0.6 eV, µΩ·cm": 88.8, "the same for the perfect crystal, which should give zero, µΩ·cm": 4.8, "states at the Fermi level, per eV and atom": 0.41, "the perfect crystal's states there": 0.49}}, "the methods' range, as % of their mean": 4, "the resistivity over the number of defects for each 100 of all the sites, µΩ·cm": {"r²SCAN": 7.5, "PBEsol": 7.4, "LDA": 7.3}, "each element's rough share of the states at the Fermi level within the atoms' spheres, in r²SCAN, %": {"Si": 14, "Ni": 86}, "the relaxed cells, in PBEsol": {"density, g/cm³": 6.71, "the perfect crystal's density, g/cm³": 7.61, "swelling over the perfect crystal with as many sites, % by volume (unsure by 0.5 points or more)": 4.8, "the largest principal strain of any cell against the perfect crystal, at equal volumes, % (unsure by up to 2 points)": 5.4, "rms move of the atoms from their sites, Å": 0.35, "shortest and typical distance from an atom of the first element to the nearest of the second, Å": {"Si–Si": [2.35, 2.51], "Si–Ni": [2.21, 2.3], "Ni–Ni": [2.4, 2.5]}}, "the first cell": {"vectors, Å": [[-9.811, -3.627, -7.437], [-9.88, 3.801, 7.442], [-0.097, 10.925, -7.324]], "atoms, Å": [["Si", -10.37, 0.99, 0.5], ["Si", -4.1, 10.03, -7.86], ["Si", -13.62, 11.88, -4.57], ["Si", -11.56, 3.12, 4.56], ["Si", -10.52, 11.98, -1.36], ["Si", -12.08, 3.14, 1.89], ["Si", -11.08, 12.13, -4.25], ["Si", -4.29, -0.93, -3.06], ["Si", -10.56, 4.69, 0.74], ["Si", -4.01, 2.8, -0.72], ["Si", -13.48, 4.9, 3.07], ["Si", -1.6, 2.81, -2.55], ["Si", -12.19, 6.35, 1.51], ["Si", -10.42, 8.17, -6.71], ["Si", -13.82, 10.16, -0.8], ["Si", -13.39, 8.27, -4.38], ["Si", -11.7, 9.94, -2.73], ["Si", -12.2, 10.36, -5.73], ["Si", -5.97, 0.93, -6.44], ["Si", -8.84, 2.64, -0.78], ["Si", -8.38, 0.98, -4.59], ["Si", -6.53, 2.79, -2.87], ["Si", -5.75, 0.9, 0.85], ["Si", -9.14, 13.91, -0.42], ["Si", -8.08, 11.93, -4.25], ["Si", -6.46, 2.81, 4.56], ["Si", -9.2, 2.82, 1.86], ["Si", -9.2, 3.1, 4.29], ["Si", -5.82, 4.58, -6.45], ["Si", -9.13, 6.5, -0.67], ["Si", -8.14, 4.77, -4.53], ["Si", -6.28, 6.47, -2.8], ["Si", -7.77, 4.67, -1.83], ["Si", -5.84, 4.6, 0.77], ["Si", -9.06, -1.04, -8.11], ["Si", -8.09, 4.86, 2.99], ["Si", -16.18, 2.81, -2.89], ["Si", -5.5, 8.21, -6.52], ["Si", -8.99, 10.02, -1.06], ["Si", -8.09, 7.99, -4.16], ["Si", -6.6, 10.12, -2.77], ["Si", -9.33, 10.07, -5.62], ["Si", -7.84, 8.13, -6.74], ["Si", -15.75, 4.72, -6.65], ["Si", -8.94, 2.85, -8.04], ["Si", -17.79, 4.41, -4.53], ["Si", -16.49, 6.37, -2.98], ["Si", -9.42, 10.02, 1.55], ["Si", -17.7, 4.61, -1.85], ["Si", -15.97, 8.33, -6.47], ["Si", -8.92, 6.41, -8.16], ["Si", -18.27, 8.43, -4.41], ["Si", -6.72, 6.44, -10.35], ["Si", -15.36, 8.37, -1.76], ["Si", -10.74, -2.73, -6.64], ["Si", -14.29, 9.95, -8.07], ["Si", -13.32, 8.24, -11.9], ["Si", -11.52, -1.04, -3.19], ["Si", -11.79, 10.07, -8.1], ["Si", -10.69, 8.09, 0.51], ["Si", -3.92, 6.48, -0.92], ["Si", -3.19, 4.39, -4.21], ["Si", -1.59, 6.29, -2.71], ["Si", -4.24, 6.34, -5.54], ["Si", -10.54, 8.0, 3.18], ["Si", -10.85, 1.03, -6.58], ["Si", -14.18, 2.84, -0.94], ["Si", -13.19, 0.92, -4.49], ["Si", -11.4, 2.91, -3.14], ["Si", -10.12, 0.9, -2.06], ["Si", -14.3, 2.9, -5.65], ["Si", -11.75, 2.67, -0.52], ["Si", -1.05, 8.21, -6.23], ["Si", -14.26, 6.69, -8.03], ["Si", -3.36, 8.42, -4.3], ["Si", -11.66, 6.66, -10.47], ["Si", -10.24, 4.68, -9.1], ["Si", -11.82, 6.51, -7.95], ["Si", -10.58, 4.72, -6.43], ["Si", -14.11, 6.65, -0.58], ["Si", -13.09, 4.93, -4.61], ["Si", -11.51, 6.74, -3.19], ["Si", -12.89, 4.72, -1.96], ["Si", -15.74, 1.1, 0.95], ["Si", -8.95, 9.99, -8.25], ["Si", -8.34, 8.22, -11.82], ["Si", -6.72, -0.88, -2.77], ["Ni", -14.39, 2.95, 2.02], ["Ni", -12.62, 12.02, -2.33], ["Ni", -13.52, 1.01, 0.3], ["Ni", -1.73, 9.95, -7.81], ["Ni", -10.28, 4.66, 5.77], ["Ni", -4.61, 2.79, -5.65], ["Ni", -2.89, 1.0, -2.11], ["Ni", -11.17, 5.05, 3.16], ["Ni", -4.3, 2.82, -3.02], ["Ni", -13.59, 4.67, 0.33], ["Ni", -1.62, 2.79, -0.3], ["Ni", -10.35, 8.28, -1.85], ["Ni", -14.58, 10.01, -5.67], ["Ni", -13.01, 8.23, -1.81], ["Ni", -11.02, 8.74, -4.55], ["Ni", -14.15, 10.11, -3.12], ["Ni", -12.95, 8.37, -6.69], ["Ni", -11.37, 10.13, -0.3], ["Ni", -5.24, 0.8, -1.56], ["Ni", -9.55, 2.76, -5.75], ["Ni", -7.76, 1.0, -2.05], ["Ni", -7.12, 2.82, -5.2], ["Ni", -5.89, 0.91, -4.04], ["Ni", -8.91, 2.95, -3.21], ["Ni", -8.24, 0.93, -7.03], ["Ni", -6.52, 2.71, -0.44], ["Ni", -15.52, 8.31, -9.09], ["Ni", -8.33, 12.17, -1.96], ["Ni", -6.96, 2.86, 2.05], ["Ni", -5.8, 11.92, -4.13], ["Ni", -8.06, 0.85, 0.6], ["Ni", -16.63, 10.14, -7.74], ["Ni", -5.35, 4.65, -1.55], ["Ni", -9.15, 6.56, -5.63], ["Ni", -6.61, 6.53, -5.45], ["Ni", -5.65, 4.66, -4.11], ["Ni", -9.07, 6.26, -2.96], ["Ni", -8.13, 4.66, -6.86], ["Ni", -6.76, 6.41, -0.55], ["Ni", -15.14, 0.95, -1.62], ["Ni", -9.41, 6.47, 1.84], ["Ni", -17.59, 1.01, -2.09], ["Ni", -6.73, 6.41, 1.91], ["Ni", -15.52, 0.99, -4.12], ["Ni", -9.12, 6.59, 4.38], ["Ni", -8.25, 4.56, 0.49], ["Ni", -16.52, 2.9, -0.49], ["Ni", -5.23, 8.29, -1.42], ["Ni", -7.73, 8.23, -1.96], ["Ni", -7.09, 9.94, -5.17], ["Ni", -5.68, 8.3, -3.93], ["Ni", -8.97, 9.98, -3.38], ["Ni", -6.8, 10.16, -0.34], ["Ni", -15.35, 4.79, -1.63], ["Ni", -17.07, 6.49, -5.23], ["Ni", -15.46, 4.62, -4.24], ["Ni", -19.01, 6.28, -3.54], ["Ni", -8.27, 8.29, 0.52], ["Ni", -6.57, 2.87, -7.78], ["Ni", -9.57, 6.36, -13.03], ["Ni", -7.88, 4.39, -9.51], ["Ni", -17.02, 10.23, -5.21], ["Ni", -15.8, 8.32, -4.01], ["Ni", -9.13, 6.4, -10.49], ["Ni", -18.32, 8.25, -6.84], ["Ni", -6.47, 6.27, -7.98], ["Ni", -10.44, 8.23, -9.0], ["Ni", -4.61, 2.8, 1.54], ["Ni", -12.94, 8.32, -9.18], ["Ni", -12.06, -0.88, -5.37], ["Ni", -10.6, 8.23, -11.66], ["Ni", -13.93, -0.86, -3.29], ["Ni", -3.26, 0.96, 0.46], ["Ni", -10.09, 1.02, -8.97], ["Ni", -2.85, 4.58, -1.84], ["Ni", -1.69, 6.13, -5.12], ["Ni", -3.88, 6.42, -3.3], ["Ni", -13.05, 8.44, 0.78], ["Ni", -11.32, 2.98, -7.79], ["Ni", -12.5, 1.0, -2.12], ["Ni", -12.04, 2.95, -5.34], ["Ni", -10.76, 0.96, -4.22], ["Ni", -13.75, 2.93, -3.35], ["Ni", -13.23, 1.17, -6.86], ["Ni", -4.64, 10.06, -5.56], ["Ni", -12.53, 4.71, -9.42], ["Ni", -2.21, 10.07, -5.34], ["Ni", -10.8, 4.63, -11.3], ["Ni", -4.26, 10.16, -3.03], ["Ni", -3.26, 8.08, -6.9], ["Ni", -10.35, 4.28, -1.55], ["Ni", -14.55, 6.6, -5.71], ["Ni", -11.72, 6.53, -5.6], ["Ni", -10.62, 4.79, -4.15], ["Ni", -14.06, 6.42, -3.12], ["Ni", -13.27, 4.74, -6.97], ["Ni", -11.63, 6.29, -0.77], ["Ni", -5.15, 8.24, -8.91], ["Ni", -9.59, -0.83, -5.82], ["Ni", -7.8, 8.17, -9.19], ["Ni", -7.12, -0.84, -5.33], ["Ni", -5.94, 8.32, -11.34], ["Ni", -9.05, -0.85, -3.26], ["Ni", -18.0, 1.12, 0.59], ["Ni", -6.64, 9.93, -7.67]]}, "notes_on_the_results": {"doubts": ["In the relaxation up to 13 of a cell's atoms on sites moved by over 0.6 Å, so many of its defects may have changed their form, and the name says only how they began.", "A cell changed its shape by 5%, which a film's surroundings might not allow."]}, "run_times": ["relaxations with the learned potential PET-MAD, and not DFT, 4 runs (192 atoms): 111 to 131 s each on 4 vCPUs (AMD EPYC).", "PBEsol test for moments, in VASP, 4 runs (192 atoms): 1,002 to 1,732 s each on 32 vCPUs (AMD EPYC, Intel Xeon).", "PBEsol relaxation, in VASP, 5 runs (192 atoms): 1,340 to 3,768 s each on 32 vCPUs (AMD EPYC, Intel Xeon).", "r²SCAN single point with optical matrix elements, in VASP, 6 runs (192 atoms): 1,837 to 2,688 s each on 32 vCPUs (AMD EPYC, Intel Xeon).", "PBEsol single point with optical matrix elements, in VASP, 6 runs (192 atoms): 1,201 to 2,118 s each on 32 vCPUs (AMD EPYC).", "LDA single point with optical matrix elements, in VASP, 6 runs (192 atoms): 1,271 to 2,052 s each on 32 vCPUs (AMD EPYC, Intel Xeon)."]}